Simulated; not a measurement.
{"series": "Capture at the levels of Mn_Si in 4H-SiC", "what_changes": "the charge", "about": "These values are gathered from the members' own records, and the series may have further members that aren't given here. A pair of members is compared in the methods that have both. The methods disagree on it if two put it in opposite orders, each by more than any stated margin, and it's otherwise too close to tell if one is within that margin. Signs are counted likewise. A percentage is null where the mean size is within the margin. Agreement between methods doesn't show that they're right.", "quantities": [{"quantity": "the level above the valence band, in eV", "methods_and_checks": ["DFT, in supercells of 120 to 224 sites, with the screened hybrid HSE06, r²SCAN with 1/ε∞ of exact exchange (DD-r²SCAN), the middle-range hybrid HISS and plain r²SCAN. Each has its own band edges and its own curves, along the line between the two charges' minima. A small v is a vacancy. HSE06's levels passed their lab check, missing 55 measured ones, mostly in Si, Ge and GaN, by 0.13 eV on average (10% of the gap), while HISS's and r²SCAN's failed it. HSE06's differences within a host missed by 0.14 eV, nearly their own mean size, its only three in oxides were about 0.4 eV too shallow, and no gate oxide or silicon nitride was checked."], "members": [{"member": "(+1/0)", "note": "It lies on the hexagonal site of Si.", "HSE06": 1.04, "HISS": 1.11, "r²SCAN": 0.99}, {"member": "(0/-1)", "note": "It lies on the quasi-cubic site of Si.", "HSE06": 1.51, "DD-r²SCAN": 1.67, "HISS": 1.61, "r²SCAN": 1.44}, {"member": "(-1/-2)", "note": "It lies on the hexagonal site of Si.", "HSE06": 2.09, "DD-r²SCAN": 2.24, "HISS": 2.21, "r²SCAN": 1.96}]}, {"quantity": "the mean of the two charges' relaxation energies, in eV", "methods_and_checks": ["DFT, in supercells of 120 to 224 sites, with the screened hybrid HSE06, r²SCAN with 1/ε∞ of exact exchange (DD-r²SCAN), the middle-range hybrid HISS and plain r²SCAN. Each has its own band edges and its own curves, along the line between the two charges' minima. A small v is a vacancy. These missed their lab check: 20 in HSE06, mostly in GaN, were too large by 0.17 eV on average (53% of their mean), as an offset and not a factor, though changes within a host were good to 28%."], "members": [{"member": "(+1/0)", "note": "It lies on the hexagonal site of Si.", "DD-r²SCAN": 0.37, "HISS": 0.35, "r²SCAN": 0.35}, {"member": "(0/-1)", "note": "It lies on the quasi-cubic site of Si.", "HSE06": 0.35, "DD-r²SCAN": 0.35, "HISS": 0.35, "r²SCAN": 0.34}, {"member": "(-1/-2)", "note": "It lies on the hexagonal site of Si.", "HSE06": 0.35, "DD-r²SCAN": 0.35, "HISS": 0.37, "r²SCAN": 0.32}]}, {"quantity": "the classical barrier to capturing an electron, in eV, where the level is in the gap and the curves give one under 2.5", "methods_and_checks": ["DFT, in supercells of 120 to 224 sites, with the screened hybrid HSE06, r²SCAN with 1/ε∞ of exact exchange (DD-r²SCAN), the middle-range hybrid HISS and plain r²SCAN. Each has its own band edges and its own curves, along the line between the two charges' minima. A small v is a vacancy. These missed their lab check: half of 16 in HSE06 were 0.12 to 2.3 eV where the measured activation energy is under 0.09, so a high one doesn't show that the real capture is slow."], "members": [{"member": "(+1/0)", "note": "It lies on the hexagonal site of Si. HSE06's, DD-r²SCAN's and r²SCAN's rest on an extended curve."}, {"member": "(0/-1)", "note": "It lies on the quasi-cubic site of Si. HSE06's, DD-r²SCAN's, HISS's and r²SCAN's rest on an extended curve."}, {"member": "(-1/-2)", "note": "It lies on the hexagonal site of Si.", "r²SCAN": 0.07}]}, {"quantity": "the classical barrier to capturing a hole, in eV, where the level is in the gap and the curves give one under 2.5", "methods_and_checks": ["DFT, in supercells of 120 to 224 sites, with the screened hybrid HSE06, r²SCAN with 1/ε∞ of exact exchange (DD-r²SCAN), the middle-range hybrid HISS and plain r²SCAN. Each has its own band edges and its own curves, along the line between the two charges' minima. A small v is a vacancy. These missed their lab check: half of 16 in HSE06 were 0.12 to 2.3 eV where the measured activation energy is under 0.09, so a high one doesn't show that the real capture is slow."], "members": [{"member": "(+1/0)", "note": "It lies on the hexagonal site of Si."}, {"member": "(0/-1)", "note": "It lies on the quasi-cubic site of Si. HSE06's, DD-r²SCAN's, HISS's and r²SCAN's rest on an extended curve."}, {"member": "(-1/-2)", "note": "It lies on the hexagonal site of Si. HSE06's is over 2.5."}]}]}